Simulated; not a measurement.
{"subject": "Diffusion of one Ir adatom on Ag(111)", "series": ["Adatoms on Ag(111), in which the adatom changes", "Ir adatoms on metals' close-packed faces, in which the substrate's metal changes"], "substrate": "The cell has Ag₆₄ and one adatom, in 11.53 × 11.53 Å at 60°, and is 22.6 Å high. It was cut from the fcc crystal (a = 4.077 Å in r²SCAN+rVV10), with close-packed rows along x, and its lowest 32 atoms are held. The clean slab was relaxed in each semilocal method, also from one random shake, which found nothing lower by over 0.02 eV. No other reconstruction was tried, whatever the real face does.", "method": {"r²SCAN+rVV10": "Plane-wave PAW in the DFT code, with a cutoff of 570 eV (the middle of a smooth one), 3 × 3 k-points centred on Γ, Gaussian smearing of 0.15 eV extrapolated to zero, and a dipole correction. Spin is collinear, with a free moment. Each site and saddle is converged to 0.03 eV/Å on DFT's own forces, and each saddle's DFT curvature along its path is negative or nearly zero, unless a doubt says otherwise. Forces had an SCF tolerance of 1e-6 eV an atom, which is looser than the default. Each energy had the default, and the program's search for lower electronic states.", "PBEsol": "Converged in the same way at its own lattice constant (-0.6%), with a cutoff of 420 eV. Its points began at r²SCAN+rVV10's, and it had no search of its own for other sites or paths.", "RPBE": "Converged in the same way at its own lattice constant (+3.3%), with a cutoff of 420 eV. Its points began at r²SCAN+rVV10's, and it had no search of its own for other sites or paths.", "search": "The learned potential PET-MAD-S v1.6.0, corrected to this case's 26 r²SCAN+rVV10 points, proposed the structures. From 6 unlike places it found 2 sites and traced 1 path between sites, and 6 exchanges with one surface atom, of which DFT followed the lowest if it came within about 0.6 eV of the hops. Every energy here is DFT's, but which sites a saddle joins, and the stability of each point in other directions, rest on that corrected potential. An exchange that DFT didn't follow can still end far below the adatom's lowest site.", "left_out": "The energies have no zero-point or thermal part, and no spin–orbit coupling. The cell is neutral, and the surface has no defects but those named."}, "known_errors": ["Against 87 measured barriers on flat faces, mostly of metals, r²SCAN+rVV10's median error is 26% (0.08 eV), more often too high than too low, which misses our mark of 20%. Between cases that share an adatom or a substrate and differ by over 0.1 eV, it has the right order in 169 of 186 pairs, with a mean error of 47% of the mean difference. The measurements have errors too, and those of different laboratories sometimes differ severalfold. On the 67 that all three have, the median errors are 25% in r²SCAN+rVV10, 26% in PBEsol and 19% in RPBE.", "Against 26 measured adsorption energies of metal atoms, nearly all on metals, r²SCAN+rVV10's median error is 26% (0.53 eV; always guessing the measured median gives 15%), and it binds too strongly in 21. That misses our mark of 10%.", "A harder search from other starts, begun on another potential, was made for 24 random cases of this sort. It changed none of 31 barriers by over 0.03 eV, and 2 more had a value in only one of the searches. Rearranged structures are only met by chance, and it met one over 0.1 eV below the usual search's lowest in 1 of those cases. In one its lowest site was 1.6 eV (20%) higher.", "In 15 random cases on flat metals, two more layers with a finer k-mesh and more vacuum changed barriers by a mean of 0.01 eV (2% of their mean size) and at most 0.03 eV, and adsorption energies by a mean of 0.04 eV (1% or less of their mean size) and at most 0.14 eV. In 1 case the larger cell gave no barrier. In one more the two cells' lowest sites were unlike structures, 2.8 eV apart.", "In 11 random cases on flat metals, a wider cell changed barriers by a mean of 0.01 eV (3% of their mean size) and at most 0.07 eV, and adsorption energies by a mean of 0.04 eV (1% of their mean size) and at most 0.11 eV. In one more the two cells' lowest sites were unlike structures, 1.1 eV apart."], "meanings": "An adsorption energy is from the clean slab and the free atom, and is negative where the atom binds. A barrier for hopping is the highest saddle on the lowest route that was found from the adatom's lowest site to a copy of it, less that site's energy. A structure counts as rearranged, and not as a site, if an atom of the slab has left its place, or if the adatom lies over 2 Å below where it would touch the slab from above (by covalent radii).", "energies_eV": {"barrier for hopping, in the easiest direction": {"r²SCAN+rVV10": 0.035, "PBEsol": 0.009, "RPBE": 0.005}, "adsorption energy": {"r²SCAN+rVV10": -3.283, "PBEsol": -3.865, "RPBE": -2.596}}, "agreement_between_methods": ["The barrier for hopping spans 0.030 eV among these 3 methods, or 184% of their mean size.", "The adsorption energy spans 1.269 eV among these 3 methods, or 39% of their mean size.", "They agree on the sign of each energy that more than one of them gives."], "rates_per_second": {"about": "At 25, 100, 250 and 400 °C, for crossing one copy of that saddle from the site that its barrier counts from, by transition-state theory with no tunnelling or recrossing. Every method takes r²SCAN+rVV10's prefactors, which treat the adatom alone, on a held slab, as a quantum harmonic oscillator. The prefactors haven't been checked against measurements, and an error of 0.1 eV in a barrier changes a rate 49-fold at 25 °C and 5.6-fold at 400 °C.", "hopping, in the easiest direction": {"prefactor": "1.6e12, 1.6e12, 1.6e12, 1.6e12 (from vibrations of 2.0, 2.0 and 3.4 THz at the site, and 2.6 and 3.4 THz across the saddle)", "note": "The barrier is under 3 kT from 25 °C in r²SCAN+rVV10, PBEsol and RPBE. The motion is then no longer by separate hops, and the rate is only a scale.", "r²SCAN+rVV10": "4.1e11, 5.3e11, 7.3e11, 8.7e11", "PBEsol": "1.1e12, 1.2e12, 1.3e12, 1.4e12", "RPBE": "1.3e12, 1.4e12, 1.4e12, 1.5e12", "fastest_over_slowest": "3.2, 2.5, 1.9, 1.7"}}, "routes_in_r²SCAN+rVV10": {"barrier for hopping, in the easiest direction": "Routes of this height span the whole plane. On the corrected potential one of them has 2 moves, of 1.7 and 1.7 Å, and advances by (-2.9, 0.0) Å."}, "sites_and_saddles_in_r²SCAN+rVV10": {"lowest site": {"place": "an fcc hollow (above no atom of the second layer)", "nearest_neighbours_A": "3 Ag at 2.62", "height_over_the_clean_slab's_outermost_atom_A": 1.92, "most_displaced_atom_of_the_slab": "Ag, by 0.10 Å", "adatom's_Bader_charge_e": -0.24, "adatom's_Hirshfeld_moment_muB": 1.66, "cell's_moment_muB": 1.73, "change_in_the_work_function_eV": -0.04, "atoms_around_the_adatom_A": "Ir 0.00 0.00 0.00; Ag 1.52 -0.88 -1.94; Ag 0.00 1.76 -1.94; Ag -1.53 -0.88 -1.94; Ag 2.87 1.66 -1.89; Ag 0.00 -3.32 -1.89; Ag -2.87 1.66 -1.89"}, "saddle of the hop": {"energy_over_the_lowest_site_eV": 0.035, "place": "0.2 Å from a bridge", "nearest_neighbours_A": "2 Ag at 2.58, 1 Ag at 2.79, 1 Ag at 3.08", "height_over_the_clean_slab's_outermost_atom_A": 1.87, "most_displaced_atom_of_the_slab": "Ag, by 0.22 Å", "adatom's_Bader_charge_e": -0.26, "adatom's_Hirshfeld_moment_muB": 1.6, "cell's_moment_muB": 1.64, "change_in_the_work_function_eV": -0.02, "adatom's_rough_share_of_the_motion_along_the_path": 0.85, "atoms_around_the_adatom_A": "Ir 0.00 0.00 0.00; Ag -0.61 1.53 -1.98; Ag 1.02 -1.29 -1.98; Ag -1.89 -1.09 -1.73; Ag 2.22 1.28 -1.71; Ag -3.45 1.37 -1.87; Ag -0.54 -3.67 -1.87"}, "other site 1": {"energy_over_the_lowest_site_eV": 0.013, "place": "an hcp hollow (above an atom of the second layer)", "nearest_neighbours_A": "3 Ag at 2.62", "height_over_the_clean_slab's_outermost_atom_A": 1.93, "most_displaced_atom_of_the_slab": "Ag, by 0.10 Å", "adatom's_Bader_charge_e": -0.24, "adatom's_Hirshfeld_moment_muB": 1.69, "cell's_moment_muB": 1.78, "change_in_the_work_function_eV": -0.04, "atoms_around_the_adatom_A": "Ir 0.00 0.00 0.00; Ag -1.52 0.88 -1.95; Ag 0.00 -1.76 -1.95; Ag 1.53 0.88 -1.95; Ag -2.87 -1.66 -1.90; Ag 0.00 3.32 -1.90; Ag 2.88 -1.66 -1.90"}}, "clean_surface": {"work_function_eV": {"r²SCAN+rVV10": 4.53, "PBEsol": 4.61, "RPBE": 4.25}, "top_layer's_d_band_centre_from_the_Fermi_level_eV": {"r²SCAN+rVV10": {"Ag": -4.45}}}, "free_atom": {"moment_muB": {"r²SCAN+rVV10": 3.0, "PBEsol": 3.0, "RPBE": 3.0}}, "run_times": ["r²SCAN+rVV10 relaxation of a bulk metal in the DFT code (1 atoms): 8 s on 8 vCPUs (AMD EPYC).", "r²SCAN+rVV10 relaxation of a clean slab (64 atoms): 305 s on 16 vCPUs (AMD EPYC).", "search for sites and paths on the learned potential PET-MAD-S v1.6.0 (65 atoms): 265 s on 8 vCPUs (Intel Xeon).", "r²SCAN+rVV10 single points that steer the search in the DFT code, 6 runs (65 atoms): 239 to 1,293 s each on 16 vCPUs (AMD EPYC, Intel Xeon, Intel Xeon Platinum 8375C).", "search for sites and paths on the learned potential PET-MAD-S v1.6.0, corrected to the DFT points so far, 5 runs (65 atoms): 79 to 371 s each on 8 vCPUs (AMD EPYC).", "r²SCAN+rVV10 points that settle a minimum, and its search for lower states, in the DFT code, 2 runs (65 atoms): 851 to 1,692 s each on 16 vCPUs (AMD EPYC 9755, Intel Xeon).", "r²SCAN+rVV10 points that settle a saddle, and its search for lower states, in the DFT code, 2 runs (65 atoms): 2,290 to 5,455 s each on 16 vCPUs (AMD EPYC, AMD EPYC 9755).", "r²SCAN+rVV10 single point of a clean slab, with the search for lower states, in the DFT code (64 atoms): 493 s on 16 vCPUs (Intel Xeon).", "r²SCAN+rVV10 states of a free atom in the DFT code (1 atoms): 242 s on 8 vCPUs (AMD EPYC).", "r²SCAN+rVV10 single points for the adatom's vibrations in the DFT code, 2 runs (65 atoms): 1,493 to 2,846 s each on 16 vCPUs (AMD EPYC, Intel Xeon).", "PBEsol relaxation of a bulk metal in the DFT code (1 atoms): 8 s on 8 vCPUs (AMD EPYC).", "PBEsol relaxation of a clean slab, 2 runs (64 atoms): 17 to 150 s each on 16 vCPUs (AMD EPYC).", "PBEsol single point of a clean slab, with the search for lower states, in the DFT code (64 atoms): 175 s on 16 vCPUs (AMD EPYC).", "PBEsol states of a free atom in the DFT code (1 atoms): 30 s on 8 vCPUs (AMD EPYC).", "PBEsol points that settle a minimum, and its search for lower states, in the DFT code, 2 runs (65 atoms): 686 to 1,138 s each on 16 vCPUs (AMD EPYC, Intel Xeon).", "PBEsol points that settle a saddle, and its search for lower states, in the DFT code (65 atoms): 538 s on 16 vCPUs (AMD EPYC).", "RPBE relaxation of a bulk metal in the DFT code (1 atoms): 8 s on 8 vCPUs (AMD EPYC).", "RPBE relaxation of a clean slab, 2 runs (64 atoms): 17 to 169 s each on 16 vCPUs (AMD EPYC).", "RPBE single point of a clean slab, with the search for lower states, in the DFT code (64 atoms): 179 s on 16 vCPUs (AMD EPYC).", "RPBE states of a free atom in the DFT code (1 atoms): 49 s on 8 vCPUs (AMD EPYC).", "RPBE points that settle a minimum, and its search for lower states, in the DFT code, 2 runs (65 atoms): 236 to 549 s each on 16 vCPUs (AMD EPYC, Intel Xeon).", "RPBE points that settle a saddle, and its search for lower states, in the DFT code (65 atoms): 465 s on 16 vCPUs (AMD EPYC)."]}